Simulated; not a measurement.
{"formula": "RbNbOI4", "space_group": "C2", "property": "effective masses", "method": {"name": "r²SCAN+rVV10 without spin–orbit coupling or phonons, as the bare bands' conductivity masses, averaged over each edge's carriers at 300 K", "program": "The DFT code and BoltzTraP2 26.3.1", "known_error": "In our tests against HSE06 with spin–orbit coupling, r²SCAN's mean masses were 8% off for the electrons of 12 semiconductors and 13% off for the holes of nine, which were mostly too light."}, "notes": ["The layers lie in the bc plane.", "A carrier's mass is the harmonic mean over directions.", "The distance to the next band is the least at one k-point, among the states within 0.1 eV of the edge.", "Spin–orbit coupling on its heavy atoms can change the masses markedly.", "Coordinates of k are in the reciprocal axes of the conventional cell.", "The remaining notes are on the crystal's structure and ground state.", "With spin–orbit coupling a gap in r²SCAN+rVV10 is usually too narrow, so it needn't be nearer the real one than the gap without."], "caution": "The crystal's structure or ground state is in some doubt; see the notes after the results.", "values": {"electron_mass_mₑ": 1.8, "electron_masses_by_direction_mₑ": {"at 13° from c": 0.78, "at 13° from the normal to the bc plane": 4.3, "along b": 5.2}, "electron_mass_within_layers_mₑ": 1.4, "electron_density_of_states_mass_mₑ": 2.6, "effective_density_of_conduction_states_at_300_K_per_cm3": 1e+20, "conduction_bottom_at": "Γ", "distance_to_the_next_conduction_band_eV": 0.97, "hole_mass_mₑ": 1.1, "hole_masses_by_direction_mₑ": {"along b": 0.44, "at 17° from [101]": 3.9, "at 14° from [10−1]": 12}, "hole_mass_within_layers_mₑ": 0.82, "hole_density_of_states_mass_mₑ": 3.3, "effective_density_of_valence_states_at_300_K_per_cm3": 1.5e+20, "valence_top_at": "near k = (0.76, 0, −0.3)", "distance_to_the_next_valence_band_eV": 0.16}, "structure": {"cell": {"a": 14.423, "b": 4.119, "c": 8.389, "beta": 107.33}, "sites": [["Rb", "2a", 0, 0, 0], ["Nb", "2b", 0, 0.5763, 0.5], ["O", "2b", 0, 0.0018, 0.5], ["I", "4c", 0.1417, 0.4965, 0.3405], ["I", "4c", 0.1464, 0.4985, 0.8036]], "relaxed_in": "r²SCAN+rVV10", "starting_structure": "a calculated one, made by putting other elements into a structure from the Materials Project or the Crystallography Open Database and relaxing it with the learned potential PET-OMat"}, "ground_state": {"method": "r²SCAN+rVV10", "program": "dft", "energy_above_hull_meV_per_atom": 11, "magnetic_order": "none"}, "notes_on_the_results": {"notes": ["The remaining notes are on the crystal's structure and ground state.", "At its size, the gap in r²SCAN+rVV10 is typically 20 to 40% too narrow, by our tests, and can be under half the real one."]}, "run_times": {"this_property": ["r²SCAN+rVV10 single point with band energies, 2 runs (7 atoms, 36 k-points): 14 s (bands at 1 k-point) and 30 s (bands at 64 k-points) on 4 vCPUs (Intel Xeon).", "r²SCAN+rVV10 single point with band energies, 5 runs (7 atoms, 36 k-points): from 10 s (bands at 97 k-points) to 32 s (bands at 320 k-points) on 16 vCPUs (Intel Xeon), summing to 1.9 min.", "BoltzTraP2, band interpolation and Boltzmann transport (7 atoms, 5 bands, 663 irreducible k-points): 31 s on 4 vCPUs (AMD EPYC).", "Together these used 35 vCPU-minutes."]}}